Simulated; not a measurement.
{"formula": "Cs3Ho3NpS8", "space_group": "R-3m", "property": "band gap", "method": {"name": "HSE06, without phonons or spin–orbit coupling", "program": "our DFT code", "known_error": "We have no test on such magnets, and in our tests on four magnetic dioxides of actinides HSE06 missed the measured gap by 0.3 eV on average."}, "notes": ["The least direct gap is taken within one spin.", "Real 4f levels can lie within the gap, and absorb light below it.", "HSE06 with spin–orbit coupling isn't set up here for magnets.", "Spin–orbit coupling, which is left out, splits a partly filled f shell, and may change this gap markedly.", "Coordinates of k are in the reciprocal axes of the conventional cell.", "The remaining notes are on the crystal's structure and ground state.", "Ho is calculated as trivalent, with its 4f electrons held in the core, so their moment and levels are left out. Its PAW file is pslibrary's, regenerated with an added f projector that was set by agreement with VASP.", "A partly filled 5f shell has several states in r²SCAN, and a calculation can end in one that is up to 0.1 eV per atom above the lowest, with another gap and another ranking of the magnetic orders.", "The ground state's moments on neptunium are the spins alone, without the orbital moments that spin–orbit coupling brings. The real moments on neptunium, and their order, may be quite different, or they may vanish.", "r²SCAN puts the filled 5f levels of neptunium too high and the empty ones too low, so the real gap may be much wider than r²SCAN's.", "r²SCAN+rVV10 can choose the wrong magnetic order, or give one to a crystal that really has none."], "caution": "Some of these results are doubtful; see the notes after them.", "values": {"band_gap_eV": 2.83, "gap_type": "between opposite spins", "valence_top_at": "Γ", "conduction_bottom_at": "zone-boundary point k = (0, 0.5, 1)", "least_direct_gap_eV": 2.85, "least_direct_gap_at": "zone-boundary point k = (0, 0.5, 1)", "band_gap_with_spin_orbit_eV": null}, "structure": {"cell": {"a": 7.999, "c": 24.388}, "sites": [["Cs", "9d", 0.5, 0, 0.5], ["Ho", "9e", 0.5, 0, 0], ["Np", "3a", 0, 0, 0], ["S", "6c", 0, 0, 0.2735], ["S", "18h", 0.1651, 0.8349, 0.0596]], "relaxed_in": "r²SCAN+rVV10", "starting_structure": "a calculated one from the Alexandria database"}, "ground_state": {"method": "r²SCAN+rVV10", "program": "our DFT code", "energy_above_hull_meV_per_atom": 0, "band_gap_eV": 1.33, "magnetic_order_without_4f_moments": "ferromagnetic", "kind_of_order_is_decided_in_this_method": false}, "notes_on_the_results": {"notes": ["The valence top is in the minority spin, and the conduction bottom in the other.", "HSE06's state is the lower of two that were found with the d or f orbitals filled differently, by 7 meV per atom.", "The remaining notes are on the crystal's structure and ground state.", "Its orders lie further apart than couplings of spins could put them, mostly by their fillings of the 5f orbitals, so the order is in doubt."]}, "run_times": {"this_property": ["Our DFT code, HSE06 single point with band energies, 2 runs (15 atoms, 16 k-points, bands at 4 k-points, spin-polarised): 6.4 to 8.5 min each on 16 vCPUs (Intel Xeon).", "Our DFT code, PBEsol+U single point, 2 runs (15 atoms, 9 k-points, spin-polarised): 18 s to 2.0 min each on 4 vCPUs (Intel Xeon).", "Our DFT code, PBEsol+U search for the lowest filling of the orbitals (15 atoms, 9 k-points, spin-polarised, light settings): 65 s on 4 vCPUs (Intel Xeon).", "Together these used 4.2 vCPU-hours."]}}